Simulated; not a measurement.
{"formula": "Sr2Zr7O16", "space_group": "R-3", "property": "point defect", "of": {"defect": "Zr on Sr's site"}, "method": {"name": "DD-RSH-CAM supercell at one k-point, with the atoms held where r²SCAN left them after a search in PBEsol, and corrected for its size", "program": "VASP 6.6.1, with our DFT code for the band gap and the permittivities, and pydefect 0.10.1 for the correction"}, "notes": ["Charges from +2 to −4 were calculated, in a supercell of 75 atoms whose images lie 9.7 Å apart. There, at one mean-value k-point, away from Γ, VASP relaxed 27 defect structures with PBEsol, and then, with r²SCAN, the best at each charge that the defect held. A relaxation stops, often at its first step in the second functional, once it is predicted to gain under 4 meV more in the first or 8 meV in the second, and that gain is counted. One that runs out of steps may have up to 50 meV left. The size correction (after Kumagai and Oba) uses a static permittivity of 20 to 22 by axis.", "Where Zr has a partly filled d or f shell, its levels are less sure, since its structures and spins come from semilocal functionals, and a hybrid too can misplace such a shell.", "Each charge's spin was chosen at a k-point that splits degenerate levels, and in PBEsol unless another came close there, so a higher one may be the true one. Only the nearest neighbours are listed, so longer bonds may be left out.", "The remaining notes are on the crystal's structure and ground state.", "The gap in r²SCAN is typically 20 to 30% too narrow, by our tests."], "caution": "Some of these results are doubtful; see the notes after them.", "values": {"host_band_gap_eV": 6.83, "stable_charges": null, "transition_levels": [{"charges": "+2/0", "above_valence_band_eV": 5.2, "below_conduction_band_eV": 1.62}, {"charges": "0/-2", "above_valence_band_eV": null, "below_conduction_band_eV": null}, {"charges": "-2/-4", "above_valence_band_eV": null, "below_conduction_band_eV": null}]}, "structure": {"cell": {"a": 6.417, "c": 26.833}, "sites": [["Sr", "6c", 0, 0, 0.3335], ["Zr", "3a", 0, 0, 0], ["Zr", "18f", 0.0015, 0.3715, 0.885], ["O", "6c", 0, 0, 0.2367], ["O", "6c", 0, 0, 0.4283], ["O", "18f", 0.0057, 0.2802, 0.9577], ["O", "18f", 0.0135, 0.2898, 0.1367]], "relaxed_in": "r²SCAN", "starting_structure": "a calculated one from the Materials Project"}, "ground_state": {"method": "r²SCAN", "program": "our DFT code", "energy_above_hull_meV_per_atom": 0, "magnetic_order": "none"}, "notes_on_the_results": {"notes": ["VASP then ran DD-RSH-CAM on eight of the defect's structures and on the perfect cell, with the atoms held. Those are the states that were stable in r²SCAN or might become so, with any other spin that lay lowest in PBEsol but that neither of the two could hold, and the hybrid hasn't tested any other charge. The valence-band top is the perfect cell's highest level, moved by r²SCAN's step from its k-point to the true top, and the gap of 6.8 eV is DD-RSH-CAM's by our DFT code. DD-RSH-CAM's share of exact exchange falls from 100% at short range to 22% at long range, which is the inverse of the crystal's electronic permittivity, and is half way between at 0.3 Å. Where a band edge is made of d levels whose shell isn't full, DD-RSH-CAM's gap can be far too wide: by 1 to 3 eV in the monoxides from MnO to NiO (Liu et al., 2020, J. Phys.: Condens. Matter 32, 015502). In our tests it is 0.7 eV too wide in TiO₂, whose shell is empty, and in LiCoO₂, whose cobalt has no moment, it is 6.5 eV where HSE06 gives 4.2.", "The study in r²SCAN has these doubts. At a charge of −2, but for the move of the conduction-band bottom to HSE06's, electrons are bound hardly more deeply than in the perfect crystal, if at all, and may lie on the host. So that charge isn't counted. At a charge of −4, but for the move of the conduction-band bottom to HSE06's, electrons are bound hardly more deeply than in the perfect crystal, if at all, and may lie on the host. So that charge isn't counted. Whether a charge more negative than 0 is stable isn't known, since that turns on an energy that this method can't give. The hybrid ran only on its structures, so a level beside a charge of −2 and −4 isn't settled here either.", "As the Fermi level rises through the gap, the defect's charge seems to go from +2 to 0, then −2, then −4. (+2/0) lies 5.20 eV above the valence-band top and 1.62 eV below the conduction-band bottom. It takes more than one electron at once (negative U), and there the charge +1 lies 0.12 eV higher. (0/−2) isn't settled, and came out 5.60 eV above the valence-band top and 1.22 eV below the conduction-band bottom. It takes more than one electron at once (negative U), and there the charge −1 lies 0.22 eV higher. (−2/−4) isn't settled, and came out 5.88 eV above the valence-band top and 0.94 eV below the conduction-band bottom. It takes more than one electron at once (negative U), and there the charge −3 lies 0.21 eV higher.", "Counting from the valence-band top, the study from r²SCAN's energies, in HSE06's gap of 5.7 eV, has (+2/0) at 4.29 eV; (0/−2) at 4.67 eV; (−2/−4) at 4.95 eV. That puts (+2/0) 1.38 eV, (0/−2) 1.00 eV and (−2/−4) 0.72 eV below HSE06's conduction-band bottom. Not all of that study's levels are settled.", "At a charge of +2, it has 7 O at 2.18 to 2.28 Å, where Sr had 8 O at 2.54 to 2.62 Å (of which 1 O is now 3.10 Å away). At a charge of 0, it has 7 O at 2.12 to 2.47 Å, where Sr had 8 O at 2.54 to 2.62 Å (of which 1 O is now 2.84 Å away). At a charge of −2, it has 8 O at 2.10 to 2.76 Å, where Sr had 8 O at 2.54 to 2.62 Å. At a charge of −4, it has 8 O at 2.05 to 2.79 Å, where Sr had 8 O at 2.54 to 2.62 Å."], "on_the_method": {"known_error": "This sort of defect wasn't checked systematically, but donors' levels deeper than 0.1 eV were 0.4 eV from measured ones on average, and anion vacancies' 0.2 eV."}}, "run_times": {"this_property": ["Our DFT code, r²SCAN DFPT permittivity and Born charges with their ground state (25 atoms, 32 k-points, further k-points of its own for the field's response): 13 s on 16 vCPUs (AMD EPYC).", "Our DFT code, RPA@r²SCAN dielectric matrix at one q-point with its ground state (25 atoms, 4 k-points, 1,331 empty bands, 150 eV screening cutoff): 28 s on 16 vCPUs (AMD EPYC).", "Our DFT code, DD-RSH-CAM single point (25 atoms, 25 k-points): 53 s on 16 vCPUs (AMD EPYC).", "Our DFT code, DD-RSH-CAM's screened stand-in single point with band energies (25 atoms, 25 k-points, bands at 3 k-points): 2.8 min on 16 vCPUs (Intel Xeon).", "Our DFT code, r²SCAN single point (25 atoms, 32 k-points): 5 s on 4 vCPUs (AMD EPYC 9R45).", "Our DFT code, HSE06 single point with band energies (25 atoms, 25 k-points, bands at 3 k-points): 96 s on 16 vCPUs (AMD EPYC).", "Our DFT code, r²SCAN single point with band energies (25 atoms, 81 k-points, bands at 4 k-points): 15 s on 4 vCPUs (Intel Xeon 6975P-C).", "Our DFT code, r²SCAN DFPT Γ-point phonons, permittivity and Born charges with their ground state (25 atoms, 32 k-points, further k-points of its own for the field's response): 51 s on 16 vCPUs (AMD EPYC).", "pydefect, finite-size charge corrections, 43 runs: 2 to 5 s each on 4 vCPUs, summing to 1.7 min.", "Its runs, timed or not, include those on the perfect crystal, and the semilocal search for the defect's structures."]}}